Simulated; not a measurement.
{"formula": "Ba2V3F10", "space_group": "C2/m", "property": "orbital make-up of the electronic states", "method": {"name": "r²SCAN+U (U = 1 eV on V), with Löwdin's projections of the states", "program": "our DFT code", "known_error": "In our tests on eleven compounds of Cr to Ni, VASP's U, which acts on other orbitals than our DFT code's, gave the d states 1 to 9 points more of the valence edge, in one made the lowest empty state another band's, and moved the d states' centre up by up to 0.4 eV and the anion's p down by up to 0.6 in the five where those were compared, while another choice of orbitals often changes a share by 10 to 60% of itself."}, "notes": ["Our DFT code projects the states on free atoms' orbitals, made orthogonal by Löwdin's method, and our own script averages over energy, so counts and shares are approximate.", "A shell's centre is the mean energy of the middle 80% of its filled states, over all its element's atoms, and its marks are the means around their 10% and 90% points. Its count includes its share of the bonds, so a formally empty shell has one too.", "What a shell has below the lowest energy that is counted, as in the 2s bands of N, O and F, is left out, so its count can be short.", "Energies are from the valence-band top, and states are counted down to −12 eV, or −17 for Ba 5p. A shell may have gaps between its marks, so its centre is a mean and needn't be a level. Weight in a distant band can pull a mark far out, and the centre too.", "The U lowers the filled states of the shell that it acts on and raises the empty ones, so these figures depend on its size.", "The shares of the highest filled and the lowest empty state are means over any states that are degenerate with them. Those within 0.3 eV can differ, since a flatter band nearby can outweigh that state.", "The empty d shell of Ba is projected on for the shares, and not for the counts.", "The d shell of Ba is wide enough to take in part of the neighbours' states, so its weight in the filled states can be too high.", "These states are calculated without spin–orbit coupling, which would split Ba 5p.", "The remaining notes are on the crystal's structure and ground state.", "In our tests on five chlorides and bromides, the gap in r²SCAN with a U was up to 1.5 eV too narrow. We have tested no fluoride, whose gap may be several eV too narrow.", "r²SCAN+U can choose the wrong magnetic order, or give one to a crystal that really has none."], "caution": "Some of these results are doubtful; see the notes after them.", "values": {"filled_shells": {"Ba 5p": {"electrons_per_atom": 5.9, "centre_eV": -13.42, "lower_mark_eV": -13.6, "upper_mark_eV": -12.5}, "V 3d": {"electrons_per_atom": 3.4, "centre_eV": -0.93, "lower_mark_eV": -6.8, "upper_mark_eV": -0.1}, "F 2p": {"electrons_per_atom": 5.7, "centre_eV": -6.3, "lower_mark_eV": -7.4, "upper_mark_eV": -5.3}}, "shares_within_0.3_eV_of_the_valence_band_top_percent": {"V 3d": 91, "F 2p": 8, "the rest": 1}, "shares_within_0.3_eV_of_the_conduction_band_bottom_percent": {"V 3d": 4, "Ba 5d": 3, "F 2p": 2, "the rest": 91}, "shares_of_the_highest_filled_state_percent": {"V 3d": 89, "F 2p": 10}, "shares_of_the_lowest_empty_state_percent": {"V 3d": 2, "Ba 5d": 2, "F 2p": 1, "the rest": 95}}, "structure": {"cell": {"a": 18.862, "b": 6.108, "c": 7.894, "beta": 111.04}, "sites": [["Ba", "4i", 0.1144, 0, 0.7184], ["Ba", "4i", 0.2191, 0, 0.3205], ["V", "4g", 0, 0.2432, 0], ["V", "4i", 0.3209, 0, 0.9775], ["V", "4i", 0.4262, 0, 0.5362], ["F", "4e", 0.25, 0.25, 0], ["F", "4h", 0, 0.2599, 0.5], ["F", "4i", 0.0141, 0, 0.1913], ["F", "4i", 0.2604, 0, 0.7059], ["F", "4i", 0.3674, 0, 0.2574], ["F", "4i", 0.483, 0, 0.8145], ["F", "8j", 0.1144, 0.232, 0.035], ["F", "8j", 0.1511, 0.2586, 0.4766]], "relaxed_in": "r²SCAN+U (U = 1 eV on V)", "starting_structure": "a calculated one from the Alexandria database"}, "ground_state": {"method": "r²SCAN+U", "program": "our DFT code", "energy_above_hull_meV_per_atom": 0, "magnetic_order": "antiferromagnetic"}, "notes_on_the_results": {"notes": ["The highest energy at which Ba 5p holds most of the states is −13.21 eV, and the next band begins 4.95 eV above that.", "The rest of the states lies in shells that aren't named, such as most elements' outer s, or in no orbital, as between the atoms. At the conduction-band bottom it is so large that the named shells are a poor description. Most metals' empty p shells aren't projected on, so their neighbours' counts and shares take in part of that weight."]}, "run_times": {"this_property": ["Our DFT code, r²SCAN+U single point with density of states, 2 runs (30 atoms, 60 k-points, 560-point k-mesh for the density of states, spin-polarised): 9.7 to 9.8 min each on 16 vCPUs (AMD EPYC).", "Of these, the runs added for the analysis of the shells (methods run: r²SCAN+U) used 2.6 vCPU-hours.", "Of these, the runs added for the analysis of the band edges (methods run: r²SCAN+U) used 2.6 vCPU-hours.", "A calculation may also rest on runs that weren't added for it."]}}